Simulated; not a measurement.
{"formula": "Tl", "space_group": "P6_3/mmc", "property": "sound speeds, the Debye temperature, and rough estimates of the thermal conductivity", "method": {"name": "Christoffel's equation for sound, starting from the crystal as relaxed in r²SCAN+rVV10", "program": "dft", "run_in": "r²SCAN+rVV10", "by_quantity": ["Debye temperature, longitudinal speed of sound, transverse speed of sound: r²SCAN+rVV10, from the elastic constants"], "in_general": "The elastic constants, from strained cells in the ground state's own method, give the speeds and the Debye temperature. Cahill's model gives the conductivity of a glass, and Slack's formula a rough one for the crystal, with no scattering calculated and the anharmonicity guessed from Poisson's ratio. In our test on 51 measured crystals, with r²SCAN's elastic constants, Slack's was typically off by a factor of 2.6, either way. The ground state's own program gives the stresses. Our own scripts fit the elastic constants to them, and apply the published formulas."}, "values": {"longitudinal_sound_speed_of_a_polycrystal_in_km/s": 1.98, "shear_sound_speed_of_a_polycrystal_in_km/s": 0.76, "Debye_mean_of_the_sound_speeds_in_km/s": 0.84, "highest_sound_speed_in_any_direction_in_km/s": 2.25, "lowest_sound_speed_in_any_direction_in_km/s": 0.58, "acoustic_impedance_of_a_polycrystal_in_MRayl": 23.2, "Debye_temperature_from_the_elastic_constants_in_K": 81, "least_lattice_thermal_conductivity_at_300_K_by_Cahill's_model_in_W/(m_K)": 0.2, "lattice_thermal_conductivity_at_300_K_by_Slack's_formula_in_W/(m_K)": null}, "structure": {"cell": {"a": 3.487, "c": 5.513}, "sites": [["Tl", "2c", "1/3", "2/3", 0.25]], "relaxed_in": "r²SCAN+rVV10", "starting_structure": "a measured one from the Crystallography Open Database"}, "notes_on_the_results": {"notes": ["Sound, from the elastic constants by the DFT code's r²SCAN+rVV10: in a polycrystal 1.98 km/s lengthwise and 0.76 in shear, from a bulk modulus of 37.0 GPa, a shear modulus of 6.7 GPa and a density of 11.69 g/cm³. Its acoustic impedance is 23.2 MRayl.", "The three waves' speeds in km/s are 1.91, 0.85 and 0.58 along a; 2.25, 0.85 and 0.85 along c. Over all directions they range from 0.58 to 2.25.", "Debye temperature: 81 K, from a mean speed of 0.84 km/s, which is over the single crystal's directions and weights the slowest waves most.", "Cahill's model gives 0.20 W/(m K) at 300 K for the conductivity that its lattice would have as a glass, which is roughly the least that it could have.", "In r²SCAN+rVV10 it is a metal, whose electrons carry and scatter heat, so Slack's estimate is left out."]}, "run_times": {"this_calculation": ["r²SCAN+rVV10 relaxation in a fixed cell for the elastic constants, 4 runs (2 atoms, 7,935 k-points): from 5 s (1 step) to 46 s (3 steps) on 16 vCPUs (AMD EPYC), summing to 1.7 min."]}}